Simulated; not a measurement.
{"formula": "CaSi2O5", "space_group": "P-1", "property": "point defect", "of": {"defect": "O vacancy", "site": ["O", "2i", 0.0696, 0.199, 0.387]}, "method": {"name": "DD-RSH-CAM supercell at one k-point, with the atoms held where r²SCAN left them after a search in PBEsol, and corrected for its size", "program": "VASP 6.6.1, with our DFT code for the band gap and the permittivities, and pydefect 0.10.1 for the correction", "known_error": "Seven anion vacancies' levels were 0.2 eV from measured ones on average."}, "notes": ["The remaining notes are on the crystal's structure and ground state.", "The measured crystal that matches it was made under high pressure, and may be only metastable at normal pressure.", "The gap in r²SCAN is typically 20 to 30% too narrow, by our tests."], "caution": "Some of these results are doubtful; see the notes after them.", "structure": {"cell": {"a": 6.52, "b": 7.243, "c": 7.55, "alpha": 69.52, "beta": 81.62, "gamma": 84.79}, "sites": [["Ca", "2i", 0.113, 0.5291, 0.2134], ["Ca", "2i", 0.318, 0.9587, 0.3202], ["Si", "1a", 0, 0, 0], ["Si", "1h", 0.5, 0.5, 0.5], ["Si", "2i", 0.1581, 0.1841, 0.5785], ["Si", "2i", 0.3, 0.7468, 0.778], ["Si", "2i", 0.3739, 0.3015, 0.93], ["O", "2i", 0.025, 0.8477, 0.2417], ["O", "2i", 0.0696, 0.199, 0.387], ["O", "2i", 0.1204, 0.8054, 0.9339], ["O", "2i", 0.2167, 0.496, 0.9002], ["O", "2i", 0.2496, 0.3998, 0.5386], ["O", "2i", 0.2537, 0.1002, 0.9853], ["O", "2i", 0.3263, 0.9985, 0.6338], ["O", "2i", 0.3846, 0.6893, 0.5809], ["O", "2i", 0.4499, 0.6573, 0.2554], ["O", "2i", 0.4779, 0.2761, 0.1231]], "relaxed_in": "r²SCAN", "starting_structure": "a measured one from the Crystallography Open Database"}, "values": {"host_band_gap_eV": 8.97, "stable_charges": [2, 0, -1, -2], "transition_levels": [{"charges": "+2/0", "above_valence_band_eV": 5.13, "below_conduction_band_eV": 3.84}, {"charges": "0/-1", "above_valence_band_eV": 7.97, "below_conduction_band_eV": 1.01}, {"charges": "-1/-2", "above_valence_band_eV": 8.21, "below_conduction_band_eV": 0.76}]}, "ground_state": {"method": "r²SCAN", "program": "our DFT code", "energy_above_hull_meV_per_atom": 62, "magnetic_order": "none"}, "notes_on_the_results": {"notes": ["Charges from +2 to −2 were calculated, in a supercell of 128 atoms whose images lie 10.4 Å apart. There, at one mean-value k-point, away from Γ, VASP relaxed twelve defect structures with PBEsol, and then, with r²SCAN, the best at each charge that the defect held. A relaxation stops, often at its first step in the second functional, once it is predicted to gain under 4 meV more in the first or 8 meV in the second, and that gain is counted. One that runs out of steps may have up to 50 meV left. The size correction (after Kumagai and Oba) uses a static permittivity of 8.5 to 10.2 by axis. Of three sites it is on the one that is lowest at a charge of +2, by 0.18 and 0.55 eV in PBEsol. Its other charges were started only there, and on another site its levels may differ. Of the ten sites that O has, only three were calculated.", "VASP then ran DD-RSH-CAM on five of the defect's structures and on the perfect cell, with the atoms held. Those are the states that were stable in r²SCAN or might become so, and the hybrid hasn't tested any other charge. The valence-band top is the perfect cell's highest level, moved by r²SCAN's step from its k-point to the true top, and the gap of 9.0 eV is DD-RSH-CAM's by our DFT code. DD-RSH-CAM's share of exact exchange falls from 100% at short range to 33% at long range, which is the inverse of the crystal's electronic permittivity, and is half way between at 0.3 Å.", "As the Fermi level rises through the gap, the defect's charge goes from +2 to 0, then −1, then −2. (+2/0) lies 5.13 eV above the valence-band top and 3.84 eV below the conduction-band bottom. It takes more than one electron at once (negative U), and there the charge +1 lies 0.72 eV higher. (0/−1) lies 7.97 eV above the valence-band top and 1.01 eV below the conduction-band bottom. (−1/−2) lies 8.21 eV above the valence-band top and 0.76 eV below the conduction-band bottom.", "Counting from the valence-band top, the study from r²SCAN's energies, in HSE06's gap of 6.9 eV, has (+2/0) at 3.54 eV; (0/−1) at 6.36 eV; (−1/−2) at 6.64 eV. That puts (+2/0) 3.39 eV, (0/−1) 0.58 eV and (−1/−2) 0.30 eV below HSE06's conduction-band bottom.", "At a charge of +2, its nearest Si (at first 1.60 Å away) moves about 0.9 Å outwards. At a charge of 0, its nearest Si (at first 1.60 Å away) moves about 0.15 Å inwards. At a charge of −1, with one unpaired electron and 35% of the atoms' spin on one Si, its nearest Si (at first 1.60 Å away) moves about 0.15 Å inwards. At a charge of −2, its nearest Si (at first 1.60 Å away) moves about 0.15 Å inwards.", "At a charge of −2, DD-RSH-CAM leaves a force of 1.0 eV/Å, net of any in the perfect cell, on an atom, so that state might gain up to some tenths of an eV by relaxing.", "In the study in r²SCAN, the last electron at a charge of −1 and −2 is bound hardly more deeply, if at all, than one that traps itself in the perfect crystal, which gains 0.50 eV with its self-interaction avoided. So it may belong or pass to the host, and those charges may not be stable. In our tests on nine oxides of Zn, Cd or main-group metals, DD-RSH-CAM's gap was always wider than the measured one, by 0.7 eV on average. So this gap may be too wide, and levels may lie nearer one edge or both than is given.", "Another form of this crystal is 1 meV per atom lower, so this one may be unstable to a distortion that this supercell can't hold."]}, "run_times": {"this_property": ["Our DFT code, r²SCAN DFPT permittivity and Born charges with their ground state (32 atoms, 36 k-points, further k-points of its own for the field's response): 56 s on 16 vCPUs (Intel Xeon).", "Our DFT code, RPA@r²SCAN dielectric matrix at one q-point with its ground state (32 atoms, 2 k-points, 1,377 empty bands, 150 eV screening cutoff): 30 s on 16 vCPUs (AMD EPYC).", "Our DFT code, DD-RSH-CAM single point (32 atoms, 18 k-points): 1.9 min on 16 vCPUs (AMD EPYC).", "Our DFT code, DD-RSH-CAM's screened stand-in single point with band energies (32 atoms, 18 k-points, bands at 2 k-points): 2.3 min on 16 vCPUs (AMD EPYC).", "Our DFT code, r²SCAN single point (32 atoms, 36 k-points): 7 s on 16 vCPUs (AMD EPYC).", "Our DFT code, HSE06 single point with band energies (32 atoms, 18 k-points, bands at 2 k-points): 1.8 min on 16 vCPUs (AMD EPYC).", "Our DFT code, r²SCAN single point with band energies (32 atoms, 60 k-points, bands at 4 k-points): 11 s on 16 vCPUs (AMD EPYC).", "Our DFT code, r²SCAN DFPT Γ-point phonons, permittivity and Born charges with their ground state (32 atoms, 36 k-points, further k-points of its own for the field's response): 86 s on 16 vCPUs (AMD EPYC).", "pydefect, finite-size charge corrections, 18 runs: 2 to 3 s each on 4 vCPUs (AMD EPYC), summing to 39 s.", "Its runs, timed or not, include those on the perfect crystal, and the semilocal search for the defect's structures."]}}